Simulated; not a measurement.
{"formula": "CoAt2", "space_group": "I-42d", "property": "refractive index and optical absorption", "method": {"name": "r²SCAN+rVV10 by independent particles, moved to HSE06's gap, without excitons, local fields, phonons or spin–orbit coupling", "program": "dft", "known_error": "We have no test on magnets, and in our tests on 54 other crystals with direct gaps over 1.2 eV, it missed the refractive index measured below the gap by 3% on average."}, "notes": ["In a magnet one shift for all transitions is crude, and those within an ion's own shell, which colour many such crystals, are missing. If p, d or f levels of At form a band edge, spin–orbit coupling mixes them, which can brighten a weak or forbidden transition, though not one that parity forbids.", "The onsets share the error of HSE06's gap. In our tests on 44 magnetic insulators of 3d metals, HSE06 missed the measured gap, mostly an edge of absorption, by 0.7 eV on average, and was usually too wide.", "Coordinates of k are in the reciprocal axes of the conventional cell.", "The remaining notes are on the crystal's structure and ground state.", "Nearly all the compounds of At from which the hull is built are copies of like elements' compounds, so a missing competing phase is likelier than usual.", "Spin–orbit coupling, left out unless a result names it, is strong in At. In our r²SCAN tests it raised four astatides' formation energies by 0.2 eV per At atom, lowered KAtF₄'s by as much, and narrowed the astatides' gaps by up to 0.9 eV.", "Without a U, the gap in r²SCAN+rVV10 of a compound with moments on an open d shell can be several times too narrow.", "With spin–orbit coupling a gap in r²SCAN+rVV10 is usually too narrow, so it needn't be nearer the real one than the gap without.", "r²SCAN+rVV10 can choose the wrong magnetic order, or give one to a crystal that really has none."], "caution": "Some of these results are doubtful; see the notes after them.", "structure": {"cell": {"a": 6.259, "c": 11.59}, "sites": [["Co", "4a", 0, 0, 0], ["At", "8d", 0.2554, 0.25, 0.125]], "relaxed_in": "r²SCAN+rVV10", "starting_structure": "a guess, made by putting other elements into another crystal's structure, with its cell estimated from like compounds, by learned potentials and a fit to DFT's volumes"}, "values": {"refractive_index_at_long_wavelengths": 2.29, "electronic_permittivity": 5.25, "refractive_index_at_589_nm": 2.48, "refractive_index_at_589_nm_by_polarisation": {"across c": 2.47, "along c": 2.51}, "birefringence_at_long_wavelengths": 0.02, "birefringence_at_589_nm": 0.041, "abbe_number": 6.8, "onset_of_direct_absorption_at_1_per_μm_eV": 2.92, "onset_above_band_gap_eV": 0.15, "onset_of_direct_absorption_at_10_per_μm_eV": 3.01, "direct_absorption_at_589_nm_per_μm": 0, "efficiency_of_an_ideal_solar_cell_0.5_μm_thick_by_direct_absorption_percent": 5.2}, "ground_state": {"method": "r²SCAN+rVV10", "program": "dft", "energy_above_hull_meV_per_atom": 0, "magnetic_order": "antiferromagnetic"}, "notes_on_the_results": {"notes": ["Every transition is moved up by 1.44 eV, which makes the least direct gap 2.91 eV, as in HSE06. The band gap in HSE06 is 2.77 eV, and without phonons nothing is absorbed between the two.", "The transition across r²SCAN+rVV10's least direct gap, at the zone-boundary point k = (0.5, 0, 0.5), is weak: its Kane energy 2|p|²/m is 0.03 eV, as a mean over polarisations (0.03 across c and 0.02 along c). No transition at that point up to 3.0 eV higher has a mean Kane energy of 1 eV. But absorption is strong just above that gap, so the transition across the least direct gap doesn't describe the edge.", "The polarisations' onsets lie close together: their spread, from where one reaches 1 per μm to where all do, is 0.01 eV.", "Up to 10 eV, the mean ε₂, smoothed by 0.1 eV, has peaks of 5.7 at 3.2 eV, 3.2 at 4.5 eV and 7.4 at 7.8 eV.", "Sunlight (AM1.5G) offers 3.3 mA/cm² above the band gap of 2.77 eV, of which a film 500 nm thick on a mirror, with no reflection at its front, absorbs 2.3 by direct transitions. With only the radiative loss of a perfect absorber with that gap, a film's efficiency would be 5.2%.", "Spin–orbit coupling, which is left out, narrows the band gap by an estimated 0.42 eV, and may move the onsets by as much. The Abbe number would be lower, with the edge so near to blue light. A solar cell's efficiency could be far from this one."]}, "run_times": {"this_property": ["HSE06 single point with band energies (6 atoms, 32 k-points, bands at 4 k-points, spin-polarised): 77 s on 16 vCPUs (Intel Xeon).", "r²SCAN+rVV10 single point with independent-particle optics, 2 runs (6 atoms, 200 k-points, spin-polarised): 3.0 min (1 k-point for the optics, 21 empty bands) and 17 min (49 empty bands, k·p interpolation between the k-points) on 4 vCPUs (Intel Xeon).", "Together these used 1.7 vCPU-hours."]}}